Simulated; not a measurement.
{"material": "amorphous Cu₆₇W₃₃", "nominal_atomic_percent": {"Cu": 67.0, "W": 33.0}, "how_its_cells_were_made": "The learned potential PET-MAD-S 1.6 cooled 6 melts of about 100 atoms (starting temperature 2000 to 2400 K) at 16 to 54 K/ps, with its pressure corrected to DFT's, to 45% of their starting temperature, and then to 300 K in a few ps. VASP, in r²SCAN at one k-point, without spin, then relaxed each glass's atoms and volume at 0 K. So fast a quench leaves more disorder than a real glass has, and the composition may really crystallise or unmix.", "caution": "Some of these results are doubtful; see the notes after them.", "cell": "Number 1 of 6. One cell's values scatter about the glass's.", "atoms_in_the_cell": {"Cu": 66, "W": 33}, "structure": {"method": "A learned potential's quench, relaxed in r²SCAN by VASP.", "cubic_cell_side_angstrom": 10.97, "positions_angstrom": {"Cu": [[6.46, 0.17, 3.71], [2.09, 8.97, 9.75], [6.31, 5.14, 0.5], [9.12, 1.23, 10.72], [3.78, 7.31, 10.43], [6.21, 10.59, 8.16], [4.83, 6.84, 1.88], [2.33, 6.6, 1.18], [5.36, 3.69, 9.46], [0.02, 5.87, 0.73], [0.92, 4.69, 4.81], [8.67, 5.43, 10.93], [4.02, 4.64, 0.72], [1.39, 3.01, 6.47], [10.15, 3.52, 0.57], [4.77, 5.23, 7.36], [1.41, 6.55, 9.79], [7.52, 3.12, 0.03], [6.7, 0.37, 10.46], [7.91, 0.11, 1.55], [3.32, 5.09, 9.48], [0.1, 7.27, 5.47], [0.45, 1.84, 10.26], [9.32, 8.1, 4.14], [7.91, 9.07, 7.9], [10.81, 4.98, 6.98], [4.7, 0.33, 1.93], [9.3, 6.7, 2.16], [2.31, 6.59, 5.48], [0.77, 10.28, 8.07], [7.28, 7.35, 0.98], [10.77, 10.18, 10.41], [4.43, 10.56, 10.25], [7.49, 9.09, 2.81], [5.26, 8.81, 3.3], [1.0, 7.57, 7.62], [4.02, 10.59, 4.34], [1.66, 4.29, 0.36], [4.73, 8.92, 5.78], [3.53, 2.54, 1.94], [2.17, 5.34, 7.42], [5.54, 0.3, 6.05], [2.93, 2.58, 10.29], [7.85, 7.19, 9.4], [6.46, 2.1, 1.99], [10.09, 6.08, 8.96], [2.01, 2.54, 4.08], [6.03, 9.39, 0.89], [0.32, 9.4, 3.81], [1.15, 2.46, 1.8], [10.08, 8.51, 8.62], [9.49, 9.13, 1.72], [4.65, 1.4, 8.69], [3.25, 1.29, 6.14], [5.74, 8.61, 9.45], [9.05, 2.16, 2.15], [8.19, 9.43, 10.51], [10.91, 4.34, 2.64], [3.39, 3.25, 7.87], [9.18, 10.85, 8.7], [1.09, 3.79, 8.92], [5.57, 6.22, 9.45], [5.07, 1.98, 0.11], [9.92, 7.73, 10.83], [0.6, 6.68, 3.15], [2.03, 1.29, 8.38]], "W": [[9.96, 9.64, 6.2], [10.42, 1.73, 7.52], [2.12, 9.24, 5.86], [3.59, 7.58, 7.75], [10.25, 2.45, 4.52], [6.28, 7.31, 7.06], [0.99, 8.79, 1.34], [9.36, 5.29, 4.53], [2.71, 8.2, 3.46], [5.4, 4.43, 2.95], [7.1, 6.82, 3.83], [3.49, 9.1, 1.21], [6.6, 4.85, 5.47], [3.62, 4.12, 5.38], [2.17, 0.23, 0.39], [7.49, 1.94, 8.62], [2.1, 0.18, 2.97], [9.46, 3.55, 9.15], [8.15, 0.71, 6.3], [7.3, 9.18, 5.39], [4.68, 6.56, 4.7], [7.97, 4.5, 2.48], [4.86, 2.21, 4.21], [7.57, 2.56, 4.27], [9.12, 0.03, 3.94], [10.85, 0.3, 1.85], [0.76, 0.52, 5.46], [3.53, 10.09, 7.82], [7.36, 4.84, 8.31], [2.84, 5.06, 3.12], [8.69, 6.74, 6.6], [8.74, 3.54, 6.49], [5.82, 2.79, 6.81]]}}, "density": {"method": "The volume that VASP's r²SCAN gave after the learned potential's quench.", "known_error": "Against 31 measured amorphous metals it was 3% high on average, and its root-mean-square error in a change was 9%.", "g_per_cm3": 12.9}, "resistivity": {"method": "Calculated by the Kubo–Greenwood formula, in r²SCAN without spin, by our plane-wave PAW DFT code, at 500 eV on a shifted 3×3×3 mesh. The formula's delta function is broadened to a half-width of 0.1 eV at 1/e of its height. The conductivity is averaged over the axes. The structure is VASP's relaxed one, with no thermal motion, so the temperature enters only by the Fermi function. Spin–orbit coupling, localisation beyond the cell, and a real sample's impurities, voids and surfaces are left out.", "known_error": "It narrowly missed our bar on 93 measured amorphous metals with under 40% of Mn, Fe and Co. It was about 10% low on average, and the root-mean-square error of the logarithm was 26% (32% among films), against 53% for one constant. By a split made afterwards, the 71 that are based on transition metals give 21% against 28%, with 83% of clearly different pairs in the right order, where our bar is 85%. All ten that measure over 300 µΩ cm came out at 0.4 to 0.7 of that. Only one of the 93 held nitrogen, and none was a boride or phosphide of an early transition metal.", "at_300_k_microohm_cm": 140.0, "at_other_broadenings_microohm_cm": {"0.05 eV": 141.0, "0.2 eV": 134.0, "0.4 eV": 129.0}, "notes_on_the_results": {"cautions": ["Among the checked alloys that were calculated at 100 to 200 µΩ cm, one constant did as well as this method (22%), so a small difference from another such alloy may not be real."]}}, "density_of_states": {"method": "Our sums over the same levels, in r²SCAN without spin, by our plane-wave PAW DFT code, each broadened by exp(−x²/s²) with s = 0.15 eV, and counting both spins.", "known_error": "It wasn't checked against measurements. A measured Sommerfeld coefficient is larger than the bare one, by the electrons' coupling to vibrations and spins.", "at_the_fermi_level_per_ev_and_atom": 0.49}, "notes_on_the_results": {"caution": ["Some or all of this alloy's cells have partly unmixed, into domains about as wide as a cell. So the values can depend on the cell's size, and needn't be a uniform glass's."]}, "run_times": ["r²SCAN ground state and Kubo–Greenwood sums in our DFT code (99 atoms): 301 s on 16 vCPUs (AMD EPYC)."]}